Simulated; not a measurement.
{"formula": "Ta2NbAl2", "space_group": "P4/mbm", "property": "electric field gradients and quadrupole couplings", "method": {"name": "r²SCAN", "program": "dft", "known_error": "In our tests on 74 crystals, 83 quadrupole couplings of various elements lay typically 10% from the measured ones, and within 25% four times in five, though small ones can be far off."}, "notes": ["The gradients are for atoms at rest. Vzz is the tensor's principal value of largest size. A coupling is the size of eQVzz/h, for the isotope's tabulated quadrupole moment Q (Stone, IAEA, INDC(NDS)-0833, 2021).", "Spin–orbit coupling is left out, which can move the gradients at and beside Ta. In our tests it moved some heavy elements' by next to nothing, and Bi's in Bi₂Se₃ by over half."], "caution": "Some of these results are doubtful; see the notes after them.", "structure": {"cell": {"a": 6.961, "c": 3.488}, "sites": [["Ta", "4g", 0.174, 0.674, 0], ["Nb", "2b", 0, 0, 0.5], ["Al", "4h", 0.3743, 0.8743, 0.5]], "relaxed_in": "r²SCAN", "starting_structure": "a calculated one from the Alexandria database"}, "values": {"sites": {"Ta": {"Vzz_1e21_V_per_m2": 6.84, "asymmetry": 0.71, "isotope": "181Ta", "quadrupole_coupling_size_MHz": 524, "highest_NQR_line_MHz": 106}, "Nb": {"Vzz_1e21_V_per_m2": 1.05, "asymmetry": 0.0, "isotope": "93Nb", "quadrupole_coupling_size_MHz": 8.09, "highest_NQR_line_MHz": 1.35}, "Al": {"Vzz_1e21_V_per_m2": 1.06, "asymmetry": 0.56, "Vzz_axis": "along c", "isotope": "27Al", "quadrupole_coupling_size_MHz": 3.75, "highest_NQR_line_MHz": 1.07}}}, "ground_state": {"method": "r²SCAN", "program": "dft", "energy_above_hull_meV_per_atom": 72, "magnetic_order": "none"}, "notes_on_the_results": {"notes": ["By Löwdin's projections, Al's p orbital along the axis of Vzz holds 0.81 electrons, and the two across it 0.84 each on average. These counts move charge from anions to cations, so they compare only between sites with like neighbours, and to about 0.03 electron. In our tests an imbalance of under 0.2 electron followed the gradient poorly.", "At Ta and Nb, a coarser mesh of k-points may change the gradient by up to a quarter, or by 0.04 × 10²¹ V/m² where it is small."]}, "run_times": {"this_property": ["r²SCAN single point with electric field gradients (10 atoms, 2,352 k-points): 14 s on 16 vCPUs (Intel Xeon).", "r²SCAN single point with electric field gradients (10 atoms, 1,078 k-points): 28 s on 4 vCPUs (Intel Xeon).", "r²SCAN single point (10 atoms, 504 k-points): 25 s on 4 vCPUs (Intel Xeon).", "Together these used 7.3 vCPU-minutes."]}}